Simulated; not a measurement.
{"formula": "Ba8AuAs5", "space_group": "I-4", "property": "relaxed structure and formation energy", "method": {"name": "r²SCAN+rVV10", "program": "dft"}, "notes": ["A learned potential took the relaxation's first steps, and DFT finished it. No distortion of lower symmetry was looked for, except any that an order of spins or orbitals brings, so the crystal may be unstable against one.", "The values with spin–orbit coupling rest on a further run, with no atom moved. All the others leave it out.", "The hull is built from a list of measured and predicted phases of these elements, in the same method. Most of those were relaxed by a learned potential and then loosely by DFT, which in a few left the potential's cell as it was.", "In our tests the cohesive energies of 22 transition metals missed by 0.4 eV per atom on average, and a compound carries its elements' errors in proportion.", "A label such as Ba1 counts that element's sites, in the structure's order.", "The formation energy is relative to bcc Ba, fcc Au and grey As.", "Our list of phases has no other structure of this formula, so none was compared.", "With spin–orbit coupling a gap in r²SCAN+rVV10 is usually too narrow, so it needn't be nearer the real one than the gap without."], "caution": "Some of these results are doubtful; see the notes after them.", "structure": {"cell": {"a": 9.951, "c": 9.873}, "sites": [["Ba", "8g", 0.0687, 0.1861, 0.3129], ["Ba", "8g", 0.0776, 0.3315, 0.9444], ["Au", "2a", 0, 0, 0], ["As", "2c", 0, 0.5, 0.25], ["As", "8g", 0.13, 0.2536, 0.6265]], "relaxed_in": "r²SCAN+rVV10", "before_relaxation": {"source": "a calculated one from the Alexandria database", "space_group": "I-4", "cell": {"a": 10.128, "c": 10.033}, "sites": [["Ba", "8g", 0.0643, 0.1901, 0.3156], ["Ba", "8g", 0.0761, 0.3293, 0.9404], ["Au", "2a", 0, 0, 0], ["As", "2c", 0, 0.5, 0.25], ["As", "8g", 0.1313, 0.2551, 0.6256]]}}, "values": {"formation_energy_eV_per_atom": -1.316, "energy_above_hull_meV_per_atom": 0, "cohesive_energy_eV_per_atom": 3.95, "band_gap_eV": 1.07, "gap_is_direct": false, "least_direct_gap_eV": 1.13, "density_g_per_cm3": 5.67, "volume_Å3_per_atom": 34.91, "magnetic_order": "none", "formation_energy_with_spin_orbit_eV_per_atom": -1.31, "band_gap_with_spin_orbit_eV": 0.82, "least_direct_gap_with_spin_orbit_eV": 0.93, "dimensions_of_bonding": 3, "is_polar": false, "nearest_neighbours_Å": {"Ba–As": 3.23, "Ba–Au": 3.43}, "neighbours": {"Ba1": "5 As at 3.23 to 3.69 Å and 1 Au at 3.67 Å", "Ba2": "5 As at 3.27 to 3.54 Å and 1 Au at 3.43 Å", "Au": "8 Ba (4 at 3.43 and 4 at 3.67 Å)", "As1": "8 Ba (4 at 3.26 and 4 at 3.54 Å)", "As2": "8 Ba at 3.23 to 3.69 Å"}, "shortest_distances_of_other_pairs_Å": {"Ba–Ba": 3.69}, "lowest_mixture_of_other_formulas": [{"formula": "Ba3As2", "space_group": "I-42d", "share_of_atoms": 0.714, "formation_energy_eV_per_atom": -1.353, "structure_is_by_analogy": true}, {"formula": "Ba2AuAs", "space_group": "Fm-3m", "share_of_atoms": 0.286, "formation_energy_eV_per_atom": -1.136, "structure_is_from": "the Materials Project"}], "energy_above_that_mixture_meV_per_atom": -25}, "notes_on_the_results": {"notes": ["Through its 5 As, Ba1 shares faces with 2 Ba, edges with 8 Ba, and corners with 13 Ba (Ba–As–Ba 95 to 164°). Through its 5 As, Ba2 shares faces with 3 Ba, edges with 5 Ba, and corners with 16 Ba (Ba–As–Ba 92 to 164°). That count leaves out Au.", "The relaxed crystal is itself among the listed phases, one from Alexandria.", "No moments survive from a start with parallel spins.", "The band gap is indirect, from a point near k = (0.45, 0.11, 0) to the zone-boundary point k = (0.5, 0.5, 0.5). The least direct gap lies at a point near k = (0.5, 0.17, 0.5). Here k is in the reciprocal axes of the conventional cell.", "At its size, the gap in r²SCAN+rVV10 is typically 20 to 40% too narrow, by our tests, and can be under half the real one."], "on_the_method": {"known_error": "On compounds with a large volume per atom in our tests, it missed measured formation enthalpies by 0.06 eV per atom and volumes by 1.7% on average. Its competing phases and elements may have used any of our builds. Put on one zero, their energies agreed within 0.13 meV per atom in nine of ten, but about one magnetic run in fifty ended in another state."}}, "run_times": {"relaxation_and_ground_state": ["The learned potential PET-MAD, first guess at the structure, which DFT may not use (14 atoms): 16 s on 4 vCPUs (AMD EPYC).", "r²SCAN+rVV10 single point, 2 runs (14 atoms): 10 s (16 k-points) and 26 s (3×3×3 k-mesh, spin-polarised) on 4 vCPUs (AMD EPYC).", "r²SCAN+rVV10 single point (14 atoms, 96 k-points): 7 s on 16 vCPUs (AMD EPYC).", "r²SCAN+rVV10 relaxation (14 atoms, 3×3×3 k-mesh, 6 steps): 10 s on 16 vCPUs (AMD EPYC).", "r²SCAN+rVV10 single point with band energies, 2 runs (14 atoms, 3×3×3 k-mesh): 13 s (bands at 41 k-points) and 17 s (bands at 35 k-points) on 16 vCPUs (AMD EPYC).", "r²SCAN+rVV10 single point with band energies (14 atoms, 3×3×3 k-mesh, bands at 15 k-points): 34 s on 4 vCPUs (AMD EPYC).", "r²SCAN+rVV10+SOC single point with band energies, 2 runs (14 atoms, 16 k-points): 14 s (bands at 10 k-points) and 30 s (with a search for the band edges over many further k-points) on 16 vCPUs (AMD EPYC).", "Together these used 30 vCPU-minutes."]}}